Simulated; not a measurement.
{"formula": "B4C", "space_group": "R-3m", "property": "relaxed structure and ground state", "method": {"name": "LAK", "program": "VASP 6.6.1", "in_general": "The crystal is relaxed with density functional theory in VASP, a plane-wave PAW code, using LAK, a meta-GGA functional, with spin. DFT starts from a learned potential's guess (PET-MAD or PET-OMat) where that lies near the starting structure, and from the starting structure too where the guess goes far. A few collinear magnetic orders are tried wherever a moment survives, and the relaxation keeps the starting symmetry unless such an order lowers it. All this is at 0 K, for perfectly ordered crystals, without zero-point energy, spin–orbit coupling, a Hubbard U or long-range dispersion forces. VASP gives the energies, forces and stresses, and our own optimiser moves the atoms and the cell, with the stress corrected for the finite cutoff.", "caveats": ["This is the ideal B₁₂(CCC) structure that was first published. Real boron carbide has mostly B₁₁C icosahedra and C–B–C chains, and a model of that is calculated apart."]}, "values": {"volume_Å3_per_atom": 7.46, "density_g_per_cm3": 2.46, "formation_energy_eV_per_atom": -0.045, "band_gap_eV": 1.94, "least_direct_gap_eV": 1.98, "magnetic_order": "none"}, "structure": {"cell": {"a": 5.655, "c": 12.12}, "sites": [["B", "18h", 0.1078, 0.8922, 0.3862], ["B", "18h", 0.1662, 0.8338, 0.1404], ["C", "3a", 0, 0, 0], ["C", "6c", 0, 0, 0.1096]], "relaxed_in": "LAK", "starting_structure": "a calculated one from the Materials Project", "before_relaxation": {"space_group": "R-3m", "cell": {"a": 5.634, "c": 12.077}, "sites": [["B", "18h", 0.108, 0.892, 0.3861], ["B", "18h", 0.1659, 0.8341, 0.1405], ["C", "3a", 0, 0, 0], ["C", "6c", 0, 0, 0.1099]]}}, "notes_on_the_results": {"notes": ["Relaxed B₄C: space group R-3m, 15 atoms in the primitive cell, 7.46 Å³ per atom, 2.46 g/cm³", "Neighbours: B1 has 6 B (1 at 1.72, 3 at 1.79 and 2 at 1.83 Å). B2 has 1 C at 1.67 Å and 5 B (2 at 1.76 and 3 at 1.79 Å). C1 has 2 C at 1.33 Å (180° apart). C2 has 1 C at 1.33 Å and 3 B at 1.67 Å.", "Formation energy: −0.045 eV per atom, from α-rhombohedral B (space group R-3m) and graphite (space group P6_3/mmc).", "Magnetism: no moments survive from a start with parallel spins.", "Band gap (LAK): 1.94 eV, indirect, from a point near k = (0.33, 0, 0.29) to a point near k = (0.54, 0, 0.17). At their nearest, the two edges' k-points lie 0.28 Å⁻¹ apart. The least direct gap is 1.98 eV, at the zone-boundary point k = (0.5, 0, 0.5). Here k is in the reciprocal axes of the conventional cell."]}, "run_times": {"this_calculation": ["The learned potential PET-MAD, first guess at the structure, which DFT may not use (15 atoms): 11 s on 4 vCPUs (AMD EPYC).", "VASP, LAK single point, 2 runs (15 atoms): 52 s (50 k-points, spin-polarised, light settings) and 69 s (243 k-points) on 4 vCPUs (AMD EPYC).", "The learned potential PET-OMat, finite-difference Hessian to precondition DFT's relaxation (15 atoms): 10 s on 4 vCPUs (AMD EPYC).", "VASP, LAK relaxation (15 atoms, 50 k-points, 3 steps): 88 s on 4 vCPUs (AMD EPYC).", "VASP, LAK single point with band energies (15 atoms, 80 k-points, bands at 109 k-points): 3.6 min on 4 vCPUs (AMD EPYC).", "Together these used 30 vCPU-minutes."]}}